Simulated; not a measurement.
{"formula": "RaU2O7", "space_group": "I4_1/amd", "property": "band gap", "method": {"name": "HSE06, without phonons or spin–orbit coupling, but for the values that name the coupling", "program": "dft", "known_error": "In our three tests on gaps that end in an empty f level, HSE06 without spin–orbit coupling lay 0 to 1.1 eV above the measured optical gap."}, "notes": ["The change that spin–orbit coupling makes to the gap is from HSE06 made self-consistent with it.", "Coordinates of k are in the reciprocal axes of the conventional cell.", "The remaining notes are on the crystal's structure and ground state.", "Nearly all the compounds of Ra from which the hull is built are copies of like elements' compounds, so a missing competing phase is likelier than usual."], "values": {"band_gap_eV": 4.06, "gap_type": "indirect, but nearly direct", "valence_top_at": "zone-boundary point k = (0, 0, 1)", "conduction_bottom_at": "Γ", "least_direct_gap_eV": 4.08, "least_direct_gap_at": "Γ", "band_gap_with_spin_orbit_eV": 3.67, "gap_type_with_spin_orbit": "direct, or nearly so", "least_direct_gap_with_spin_orbit_eV": 3.67}, "structure": {"origin_choice": 2, "cell": {"a": 7.221, "c": 12.074}, "sites": [["Ra", "4a", 0, 0.75, 0.125], ["U", "8d", 0, 0, 0.5], ["O", "4b", 0, 0.25, 0.375], ["O", "8e", 0, 0.25, 0.155], ["O", "16f", 0.2414, 0, 0]], "relaxed_in": "r²SCAN", "starting_structure": "a guess, made by putting other elements into another crystal's structure, with its cell estimated from like compounds, by learned potentials and a fit to DFT's volumes"}, "ground_state": {"method": "r²SCAN", "program": "dft", "energy_above_hull_meV_per_atom": 0, "band_gap_eV": 2.4, "band_gap_with_spin_orbit_eV": 1.99, "magnetic_order": "none"}, "run_times": {"this_property": ["HSE06 single point with band energies (20 atoms, 32 k-points, bands at 2 k-points): 69 s on 32 vCPUs (Intel Xeon).", "HSE06 single point (20 atoms, 16 k-points): 30 s on 16 vCPUs (Intel Xeon).", "HSE06+SOC single point (20 atoms, 16 k-points): 3.4 min on 32 vCPUs (Intel Xeon).", "Together these used 2.6 vCPU-hours."]}}